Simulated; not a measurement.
{"formula": "V5Ru2Ir", "space_group": "I4/mmm", "property": "magnetic ground state among collinear orders", "method": {"name": "r²SCAN", "program": "dft", "known_error": "On metals of V to Ni other than oxides and halides in our tests, it told rightly whether a magnet has a net moment or is an antiferromagnet in 82 of 96, made strong magnets' net moments 14% too large on average, and gave moments to 13 of 22 that have no magnetic order. Its competing phases and elements may have used any of our builds. Put on one zero, their energies agreed within 0.13 meV per atom in nine of ten, but about one magnetic run in fifty ended in another state."}, "notes": ["The moments are spins alone, and a site's is that within a sphere whose radius is about 0.4 of its atom's shortest bond.", "A label such as V1 counts that element's sites, in the structure's order.", "The values with spin–orbit coupling rest on a further run, with no atom moved and the spins started along c. All the others leave it out.", "The polarisation is averaged over about 0.1 eV.", "Moments that are too large can reverse the polarisation's sign, as they do in iron.", "In our tests r²SCAN made most magnetic metals' net moments too large, a few by over half. A weak moment can be several times too large, and even a large one may not be real."], "caution": "Some of these results are doubtful; see the notes after them.", "values": {"magnetic_order": "ferrimagnetic", "kind_of_order_is_decided_in_this_method": true, "net_moment_μB_per_formula_unit": 1.46, "magnetisation_T": 0.16, "site_moments_μB": {"V1": -0.77, "V2": 0.65, "Ru": -0.2, "Ir": -0.08}, "spin_polarisation_at_fermi_level_percent": 68, "with_spin_orbit": {"sizes_of_spin_moments_μB": {"V": 0.68, "Ru": 0.19}, "net_spin_moment_μB_per_formula_unit": 1.59}, "without_it_on_the_same_k_points": {"sizes_of_spin_moments_μB": {"V": 0.69, "Ru": 0.2}, "net_spin_moment_μB_per_formula_unit": 1.6}, "list_of_orders": [{"order": "the ground state's order (spins opposed in all of the V1–V2 pairs at 2.59 Å)", "energy_meV_per_magnetic_atom": 0}, {"order": "no moments", "energy_meV_per_magnetic_atom": 11.7}]}, "structure": {"cell": {"a": 4.229, "c": 11.982}, "sites": [["V", "2a", 0, 0, 0], ["V", "8g", 0, 0.5, 0.1243], ["Ru", "4e", 0, 0, 0.2511], ["Ir", "2b", 0, 0, 0.5]], "relaxed_in": "r²SCAN", "starting_structure": "a calculated one from the Alexandria database"}, "ground_state": {"method": "r²SCAN", "program": "dft", "energy_above_hull_meV_per_atom": 47}, "notes_on_the_results": {"notes": ["By their coarse meshes of k-points, the list's energies can be several meV off.", "Spins are opposed in all of the V1–V2 pairs at 2.59 Å and in none of the V2–V2 pairs at 2.99 Å.", "This is the lowest state found from 15 collinear starts. The list's distances and energies, per V, are from rougher runs with fewer k-points, on the structure relaxed from parallel spins. Some spins of a parallel start turned over by themselves, so there is no relaxed parallel state to compare with."]}}